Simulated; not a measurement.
{"formula": "AgRh(PO4)2", "space_group": "P-1", "property": "relaxed structure and formation energy", "method": {"name": "r²SCAN", "program": "dft", "known_error": "On oxides and halides in our tests, it missed measured formation enthalpies by 0.07 eV per atom and volumes by 1% on average. Its competing phases and elements may have used one too. Put on one zero, their energies agreed within 0.13 meV per atom in nine of ten, but about one magnetic run in fifty ended in another state."}, "notes": ["A learned potential took the relaxation's first steps, and DFT finished it. No distortion of lower symmetry was looked for, except any that an order of spins or orbitals brings, so the crystal may be unstable against one.", "The hull is built from a list of measured and predicted phases of these elements, in the same method. Most of those were relaxed by a learned potential and then loosely by DFT, which in a few left the potential's cell as it was.", "In our tests the cohesive energies of 22 transition metals missed by 0.4 eV per atom on average, and a compound carries its elements' errors in proportion.", "The states at the Fermi level are averaged over about 0.1 eV.", "A label such as O1 counts that element's sites, in the structure's order.", "Through its 6 O, Ag shares edges with 2 Rh, and corners with 6 P. Through its 6 O, Rh shares edges with 2 Ag, and corners with 6 P. Through its 4 O, P shares corners with 3 Ag and 3 Rh.", "The formation energy is relative to fcc Ag, fcc Rh, black P (measured enthalpies usually start from red P or else from white P, which lies higher) and O₂ molecules.", "Our list of phases has no other structure of this formula, so none was compared.", "Without a U, r²SCAN can turn an insulating oxide or halide with moments into a metal.", "The calculation leaves out spin–orbit coupling, which is strong on Rh, and can change or remove the moments, and with them the order and any gap.", "r²SCAN can give a metal moments that are too large, or that the real one lacks, and can choose the wrong order."], "caution": "Some of these results are doubtful; see the notes after them.", "values": {"formation_energy_eV_per_atom": -1.577, "energy_above_hull_meV_per_atom": 25, "cohesive_energy_eV_per_atom": 4.73, "band_gap_eV": 0.0, "states_at_fermi_level_per_eV_per_atom": 0.23, "unenhanced_sommerfeld_coefficient_mJ_per_K2_per_mol_of_atoms": 0.54, "density_g_per_cm3": 4.6, "volume_Å3_per_atom": 12.06, "magnetic_order": "ferromagnetic", "kind_of_order_is_decided_in_this_method": false, "net_moment_μB_per_formula_unit": 1.97, "dimensions_of_bonding": 3, "is_polar": false, "nearest_neighbours_Å": {"P–O": 1.5, "Rh–O": 1.95, "Ag–O": 2.1}, "neighbours": {"Ag": "6 O (2 at 2.10, 2 at 2.30 and 2 at 2.69 Å)", "Rh": "6 O (2 at 1.95, 2 at 1.98 and 2 at 2.00 Å) [RhO₆ octahedron, angles 86 to 94°]", "P": "4 O at 1.50 to 1.58 Å", "O1": "1 P at 1.53 Å and 1 Rh at 1.95 Å (P–O–Rh 135°)", "O2": "1 P at 1.50 Å and 1 Ag at 2.10 Å (P–O–Ag 132°)", "O3": "1 P at 1.55 Å, 1 Rh at 1.98 Å (P–O–Rh 132°) and 1 Ag at 2.69 Å", "O4": "1 P at 1.58 Å, 1 Rh at 2.00 Å (P–O–Rh 128°) and 1 Ag at 2.30 Å"}, "shortest_distances_of_other_pairs_Å": {"Ag–Rh": 3.49}, "lowest_mixture_of_other_formulas": [{"formula": "Ag2P2O7", "space_group": "C2/c", "share_of_atoms": 0.458, "formation_energy_eV_per_atom": -1.571, "structure_is_by_analogy": true}, {"formula": "RhP3O9", "space_group": "Cc", "share_of_atoms": 0.361, "formation_energy_eV_per_atom": -1.999, "structure_is_from": "the Materials Project"}, {"formula": "RhO2", "space_group": "P4_2/mnm", "share_of_atoms": 0.167, "formation_energy_eV_per_atom": -0.956, "structure_is_from": "the Materials Project"}, {"formula": "O2", "space_group": "C2/m", "share_of_atoms": 0.014, "formation_energy_eV_per_atom": -0.028, "structure_is_from": "the Materials Project"}], "energy_above_that_mixture_meV_per_atom": 25}, "structure": {"cell": {"a": 4.702, "b": 4.836, "c": 6.983, "alpha": 85.86, "beta": 88.98, "gamma": 66.1}, "sites": [["Ag", "1a", 0, 0, 0], ["Rh", "1b", 0, 0, 0.5], ["P", "2i", 0.3541, 0.3359, 0.719], ["O", "2i", 0.2383, 0.2396, 0.5421], ["O", "2i", 0.25, 0.2603, 0.9132], ["O", "2i", 0.2609, 0.6835, 0.6943], ["O", "2i", 0.2788, 0.8204, 0.2819]], "relaxed_in": "r²SCAN", "before_relaxation": {"source": "a calculated one, made by putting other elements into a structure from the Materials Project or the Crystallography Open Database and relaxing it with the learned potential PET-OMat", "space_group": "C2/m", "cell": {"a": 8.143, "b": 5.272, "c": 7.102, "beta": 94.31}, "sites": [["Ag", "2a", 0, 0, 0], ["Rh", "2c", 0, 0, 0.5], ["P", "4i", 0.3406, 0, 0.2852], ["O", "4i", 0.2366, 0, 0.4585], ["O", "4i", 0.2499, 0, 0.0904], ["O", "8j", 0.0419, 0.2606, 0.7022]]}}, "notes_on_the_results": {"notes": ["The crystal's relaxation began in space group C2/m with 12 atoms in the primitive cell, and didn't keep that symmetry.", "The magnetic order is undecided, since the lowest states are too close to rank with confidence."]}, "run_times": {"relaxation_and_ground_state": ["The learned potential PET-MAD, first guess at the structure, which DFT may not use (12 atoms): 18 s on 4 vCPUs (AMD EPYC).", "r²SCAN single point, 20 runs: from 9 s (12 atoms, 147 k-points, spin-polarised, light settings) to 97 s (24 atoms, 72 k-points, spin-polarised, light settings) on 4 vCPUs, summing to 9.8 min.", "r²SCAN single point, 3 runs (spin-polarised): from 22 s (48 atoms, 40 k-points, light settings) to 2.9 min (24 atoms, 384 k-points) on 16 vCPUs, summing to 4.3 min.", "r²SCAN single point, 3 runs (spin-polarised): from 4 s (12 atoms, 660 k-points) to 5 s (24 atoms, 324 k-points) on one H100 GPU, summing to 14 s.", "r²SCAN relaxation (12 atoms, 288 k-points, spin-polarised, 8 steps): 38 s on 4 vCPUs (AMD EPYC 9R45).", "r²SCAN relaxation, 4 runs (24 atoms, spin-polarised): from 6 s (144 k-points, 6 steps) to 10 s (160 k-points, 12 steps) on one H100 GPU, summing to 30 s.", "r²SCAN single point with band energies (12 atoms, 660 k-points, bands at 777 k-points, spin-polarised): 55 s on 16 vCPUs (Intel Xeon).", "r²SCAN single point with band energies (12 atoms, 660 k-points, bands at 39 k-points, spin-polarised): 4 s on one H100 GPU.", "r²SCAN single point with band energies (12 atoms, 660 k-points, bands at 30 k-points, spin-polarised): 1.9 min on 4 vCPUs (Intel Xeon 6975P-C).", "Together these used 2.2 vCPU-hours and 47 s of an H100."]}}